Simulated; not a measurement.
{"subject": "A step of wet etching: the Si–O bond of Si(OH)₃–OSi(CH₃)₃, attacked in water by HF, with 3 further water molecules", "context": "The cluster is a free molecule that stands for one site of a silylated oxide or low-k film, with no lattice to hold it. The etchant is met in dilute HF. Clusters and etchants are crossed systematically, so this needn't be a workable etch, and one step's rate isn't a film's etch rate.", "cluster_smiles": "C[Si](C)(C)[O:2][Si:1](O)(O)O", "etchant_smiles": "[FH:3]", "numbered_atoms": "1 is the centre, 2 leaves it, and 3 or an atom like it attacks. Protons on N, O, S and halogens are free to move, so the names are of the starting forms.", "total_charge": 0, "method": {"search": "A learned potential (OrbMol-v2), with a correction for the solvent that we fitted to DFT, searched at random for the complexes, intermediates and saddles, with protons passing directly or by way of the other molecules. It kept only paths on which the named etchant breaks the named bond, though a water may bind the centre too, and which leave the cluster's other bonds whole. So an attack by another of the molecules, on another bond or on a capping group may be faster. Most of that search ran on a quicker network that we taught to copy the potential, which then refined the lowest. All structures are closed shells, so no path by way of radicals, or of the solid's own electrons and holes, was searched.", "structures_and_vibrations": "B3LYP-D4 in PySCF, in a C-PCM continuum of water with SMD's radii (but at least 2 Å for metals), then converged the lowest candidates, followed each saddle downhill to both its ends by relaxations in short steps, and gave the vibrations, by differences of its forces. Its basis is def2-SVP on H to F, and def2-TZVP on heavier atoms without the main groups' f functions, with diffuse functions on N, chalcogens and halogens. Every structure, vibration and energy here is from DFT or beyond. ", "energies": "Final energies are single points by PySCF, in the def2-TZVPD basis with density fitting, in SMD's continuum of water at 25 °C, with SMD18's radii for Br and I and at least 2 Å for each metal. Elements past Kr have def2's scalar-relativistic core potentials, and there is no other relativity, no spin–orbit coupling and no counterpoise correction. The second continuum is C-PCM, with 1.2 times the van der Waals radii (1.32 Å for H, and at least 2.4 Å for metals) and no surface tensions. The values in a vacuum are on the same structures. There most ions with two or more negative charges don't bind their last electrons, which only the basis holds in. CCSD(T) is a composite estimate of its basis limit in a vacuum, with ωB97M-V's solvation energy added: Hartree–Fock in quadruple zeta, MP2's correlation extrapolated from triple and quadruple zeta (both by PySCF), and Psi4's DLPNO-CCSD(T) less its local MP2 in triple zeta, with its normal cut-offs, but for a tight one on pairs and looser ones on triples. The bases are jun-cc-pV(n+d)Z for H, B to F and Al to Cl, cc-pwCVnZ for the d block, and aug-cc-pwCVnZ less its highest diffuse shell for the heavier p block, with core potentials from Cu on. The d block's outer cores and the heavier p block's d shells are correlated, and other cores are frozen. On 14 small reactions of ours, the local approximation was 0.014 eV (0.6% of their mean size) from canonical CCSD(T) on average, and at most 0.04 eV (3%), and bound every complex a little too weakly.", "charges_and_bond_orders": "Charges, Wiberg's bond orders (both in intrinsic atomic orbitals) and frontier levels are ωB97M-V's in SMD. Atoms are numbered by their lines in that point's own structure, and angles are in degrees.", "free_energies": "A free energy adds to each method's energy the zero-point and thermal terms of a rigid rotor and harmonic oscillator, with Grimme's free-rotor entropy for soft modes, at 1 mol/L. Each state is the lowest arrangement that was found for it, with no symmetry number or entropy of conformers, so values are for one bond. Changes of conformer and of hydrogen bonds, the moves of protons away from an intermediate's centre or within the reactants' and products' complexes, and a metal's uptake of water are all taken to be fast.", "barriers_and_rates": "The barrier is the largest rise in free energy along the path, from the separate reactants, their complex, or any intermediate that is reached before that rise's top. B3LYP-D4, with estimated thermal terms, judges which minima off the path are so reached. But where such a minimum seemed deep enough to raise the barrier, and its way in lay within about 30 kJ/mol of that top, ωB97M-V at 25 °C settles it for all methods. Every method's barrier is along the path that is lowest by ωB97M-V, which needn't be its own lowest. Rates are Eyring's, with no tunnelling or recrossing. The continuum is that of pure water at 25 °C at every temperature, which is a rough stand-in for a hot or concentrated bath, and its own entropy is counted in the energy. Bringing molecules together costs a gas's entropy here, so a barrier from the separate reactants probably grows too fast with temperature, by roughly 15 kJ/mol in 100 K, and these rates give no reliable activation energy."}, "known_errors": "These calculations missed their check against measurements, in every method. On 31 measured rates of molecules in water, ωB97M-V's barriers are 13 kJ/mol (17%) off on average, which is over a hundredfold in rate. It orders 49 of 53 clearly different pairs of molecules' rates rightly, but its differences are about as far off as the measured ones are large. Against 19 etch rates of Si, Ge and their compounds, each taken as one site's barrier, it's 27 kJ/mol (30%) off, and orders only 16 of 21 clear pairs rightly, so it doesn't predict selectivities. Its 22 activation energies are 30 kJ/mol (51%) too low on average. No molecule tested an oxidation, fluoride's attack on Si, or any bond of Si or Ge but Si–O, and nothing tested HfO₂, ZrO₂, a low-k film or any III–V compound but AlN. For Si–O bonds, ωB97M-V's barriers are 13 kJ/mol (19%) too high on average for four methylsiloxanes with H₃O⁺ and OH⁻, but 30 (30%) too low against six etch rates of silica. In our own tests, three new searches in place of the one, with an earlier and less thorough way of following them up, moved 102 barriers by 4 kJ/mol (6%) on average, 13 of them by over 10, and by at most 26. Converging and vibrating the structures again in a triple-zeta basis on every atom moved 21 smaller cases' barriers by 1.2 kJ/mol (1.4%) on average, and by at most 4. The forces leave out the grid's response. Adding it, on a finer grid, moved 34 structures' free energies by 0.3 kJ/mol on average (0.4% of a typical barrier), and by at most 3.", "separate_reactants": {"about": "The zero of every level is the cluster alone at 1 mol/L, and the etchant together with its waters at 1 mol/L, each in the continuum.", "cluster": {"centre": "Si6", "centre's_charge": 1.96, "centre's_neighbours": [{"atoms": "Si6–O5", "group": "O(Si), which leaves", "length_ang": 1.61, "bond_order": 0.76, "charge": -1.01, "hydrogen_bonds_accepted": 0}, {"atoms": "Si6–O7", "group": "OH", "length_ang": 1.638, "bond_order": 0.74, "charge": -0.92, "hydrogen_bonds_accepted": 0, "angle_from_the_leaving_atom": 113}, {"atoms": "Si6–O8", "group": "OH", "length_ang": 1.643, "bond_order": 0.73, "charge": -0.92, "hydrogen_bonds_accepted": 0, "angle_from_the_leaving_atom": 106}, {"atoms": "Si6–O9", "group": "OH", "length_ang": 1.637, "bond_order": 0.75, "charge": -0.92, "hydrogen_bonds_accepted": 0, "angle_from_the_leaving_atom": 112}], "highest_filled_eV": -10.325, "lowest_empty_eV": 0.655, "imaginary_modes_counted_as_real_per_cm": ["32i"]}, "etchant_with_its_waters": {"molecules": "HF + 3 H₂O", "highest_filled_eV": -11.694}}, "mechanism": "associative: the centre takes a new group, and the bond breaks afterwards", "lowest_path_found": [{"point": "the reactants' complex", "molecules": "Si₂C₃H₁₂O₄ + HF + 3 H₂O", "free_energy_at_25_C_kJ_per_mol": {"ωB97M-V": 19.7, "PBE0-D3(BJ)": 11.8, "r²SCAN-D4": 10.0, "LC-ωPBE-D3(BJ)": 16.7, "ωB97M-V in C-PCM": 25.9}, "energy_without_thermal_terms_by_ωB97M-V_kJ_per_mol": -38.7, "centre": "Si6", "centre's_charge": 1.94, "centre's_neighbours": [{"atoms": "Si6–O5", "group": "O(Si), which leaves", "length_ang": 1.626, "bond_order": 0.72, "charge": -1.0, "hydrogen_bonds_accepted": 1}, {"atoms": "Si6–O7", "group": "OH", "length_ang": 1.637, "bond_order": 0.76, "charge": -0.91, "hydrogen_bonds_accepted": 0, "angle_from_the_leaving_atom": 112}, {"atoms": "Si6–O8", "group": "OH", "length_ang": 1.652, "bond_order": 0.71, "charge": -0.89, "hydrogen_bonds_accepted": 1, "angle_from_the_leaving_atom": 104}, {"atoms": "Si6–O9", "group": "OH", "length_ang": 1.617, "bond_order": 0.8, "charge": -0.93, "hydrogen_bonds_accepted": 0, "angle_from_the_leaving_atom": 112}]}, {"point": "saddle 1", "what": "Between the two ends of its descents, Si6–F10 forms, H26 moves from F10 to O13 and H32 moves from O13 to O12.", "unstable_mode_per_cm": "505i", "that_mode_mostly_changes": ["O12–H32", "O13–H32"], "free_energy_at_25_C_kJ_per_mol": {"ωB97M-V": 62.7, "PBE0-D3(BJ)": 62.9, "r²SCAN-D4": 53.6, "LC-ωPBE-D3(BJ)": 63.2, "ωB97M-V in C-PCM": 80.7}, "energy_without_thermal_terms_by_ωB97M-V_kJ_per_mol": -2.6, "centre": "Si6", "centre's_charge": 1.89, "centre's_neighbours": [{"atoms": "Si6–O5", "group": "O(Si), which leaves", "length_ang": 1.641, "bond_order": 0.7, "charge": -1.01, "hydrogen_bonds_accepted": 0}, {"atoms": "Si6–O7", "group": "OH", "length_ang": 1.675, "bond_order": 0.71, "charge": -0.92, "hydrogen_bonds_accepted": 0, "angle_from_the_leaving_atom": 121}, {"atoms": "Si6–O8", "group": "OH", "length_ang": 1.715, "bond_order": 0.61, "charge": -0.95, "hydrogen_bonds_accepted": 0, "angle_from_the_leaving_atom": 95}, {"atoms": "Si6–O9", "group": "OH", "length_ang": 1.694, "bond_order": 0.66, "charge": -0.89, "hydrogen_bonds_accepted": 1, "angle_from_the_leaving_atom": 118}, {"atoms": "Si6–F10", "group": "F", "length_ang": 1.891, "bond_order": 0.36, "charge": -0.63, "hydrogen_bonds_accepted": 1, "angle_from_the_leaving_atom": 86}], "other_changing_bonds": [{"atoms": "F10–H26", "length_ang": 1.516, "bond_order": 0.15}, {"atoms": "O12–H32", "length_ang": 1.229, "bond_order": 0.4}, {"atoms": "O13–H32", "length_ang": 1.19, "bond_order": 0.44}]}, {"point": "intermediate 1", "what": "an adduct", "molecules": "Si₂C₃H₁₂O₄F⁻ + H₃O⁺ + 2 H₂O", "free_energy_at_25_C_kJ_per_mol": {"ωB97M-V": 53.4, "PBE0-D3(BJ)": 53.5, "r²SCAN-D4": 45.2, "LC-ωPBE-D3(BJ)": 56.2, "ωB97M-V in C-PCM": 58.2}, "energy_without_thermal_terms_by_ωB97M-V_kJ_per_mol": -22.5, "centre": "Si6", "centre's_charge": 1.9, "centre's_neighbours": [{"atoms": "Si6–O5", "group": "O(Si), which leaves", "length_ang": 1.748, "bond_order": 0.54, "charge": -0.97, "hydrogen_bonds_accepted": 1}, {"atoms": "Si6–O7", "group": "OH", "length_ang": 1.672, "bond_order": 0.7, "charge": -0.91, "hydrogen_bonds_accepted": 0, "angle_from_the_leaving_atom": 92}, {"atoms": "Si6–O8", "group": "OH", "length_ang": 1.693, "bond_order": 0.66, "charge": -0.88, "hydrogen_bonds_accepted": 1, "angle_from_the_leaving_atom": 91}, {"atoms": "Si6–O9", "group": "OH", "length_ang": 1.694, "bond_order": 0.66, "charge": -0.88, "hydrogen_bonds_accepted": 1, "angle_from_the_leaving_atom": 91}, {"atoms": "Si6–F10", "group": "F", "length_ang": 1.769, "bond_order": 0.46, "charge": -0.67, "hydrogen_bonds_accepted": 0, "angle_from_the_leaving_atom": 178}]}, {"point": "saddle 2", "what": "Between the two ends of its descents, H32 moves from O13 to O5.", "unstable_mode_per_cm": "616i", "that_mode_mostly_changes": ["O5–H32", "O13–H32"], "free_energy_at_25_C_kJ_per_mol": {"ωB97M-V": 45.5, "PBE0-D3(BJ)": 46.0, "r²SCAN-D4": 37.4, "LC-ωPBE-D3(BJ)": 47.7, "ωB97M-V in C-PCM": 47.0}, "energy_without_thermal_terms_by_ωB97M-V_kJ_per_mol": -22.1, "note": "By ωB97M-V, with the thermal terms, it lies under a neighbouring minimum, and so is no barrier from that side.", "centre": "Si6", "centre's_charge": 1.91, "centre's_neighbours": [{"atoms": "Si6–O5", "group": "O(Si), which leaves", "length_ang": 1.796, "bond_order": 0.48, "charge": -0.9, "hydrogen_bonds_accepted": 1}, {"atoms": "Si6–O7", "group": "OH", "length_ang": 1.666, "bond_order": 0.71, "charge": -0.91, "hydrogen_bonds_accepted": 0, "angle_from_the_leaving_atom": 90}, {"atoms": "Si6–O8", "group": "OH", "length_ang": 1.687, "bond_order": 0.67, "charge": -0.88, "hydrogen_bonds_accepted": 1, "angle_from_the_leaving_atom": 89}, {"atoms": "Si6–O9", "group": "OH", "length_ang": 1.683, "bond_order": 0.68, "charge": -0.88, "hydrogen_bonds_accepted": 1, "angle_from_the_leaving_atom": 90}, {"atoms": "Si6–F10", "group": "F", "length_ang": 1.742, "bond_order": 0.48, "charge": -0.66, "hydrogen_bonds_accepted": 0, "angle_from_the_leaving_atom": 179}], "other_changing_bonds": [{"atoms": "O5–H32", "length_ang": 1.216, "bond_order": 0.41}, {"atoms": "O13–H32", "length_ang": 1.206, "bond_order": 0.43}]}, {"point": "intermediate 2", "what": "an adduct", "molecules": "Si₂C₃H₁₃O₄F + 3 H₂O", "free_energy_at_25_C_kJ_per_mol": {"ωB97M-V": 34.7, "PBE0-D3(BJ)": 40.1, "r²SCAN-D4": 34.4, "LC-ωPBE-D3(BJ)": 38.2, "ωB97M-V in C-PCM": 36.4}, "energy_without_thermal_terms_by_ωB97M-V_kJ_per_mol": -34.0, "centre": "Si6", "centre's_charge": 1.92, "centre's_neighbours": [{"atoms": "Si6–O5", "group": "OH(Si), which leaves", "length_ang": 1.859, "bond_order": 0.41, "charge": -0.83, "hydrogen_bonds_accepted": 0}, {"atoms": "Si6–O7", "group": "OH", "length_ang": 1.662, "bond_order": 0.71, "charge": -0.91, "hydrogen_bonds_accepted": 0, "angle_from_the_leaving_atom": 87}, {"atoms": "Si6–O8", "group": "OH", "length_ang": 1.665, "bond_order": 0.71, "charge": -0.92, "hydrogen_bonds_accepted": 0, "angle_from_the_leaving_atom": 87}, {"atoms": "Si6–O9", "group": "OH", "length_ang": 1.677, "bond_order": 0.68, "charge": -0.88, "hydrogen_bonds_accepted": 1, "angle_from_the_leaving_atom": 88}, {"atoms": "Si6–F10", "group": "F", "length_ang": 1.717, "bond_order": 0.51, "charge": -0.65, "hydrogen_bonds_accepted": 0, "angle_from_the_leaving_atom": 180}], "imaginary_modes_counted_as_real_per_cm": ["9i"]}, {"point": "saddle 3", "what": "Between the two ends of its descents, Si6–O5 breaks.", "unstable_mode_per_cm": "118i", "that_mode_mostly_changes": ["O5–Si6"], "free_energy_at_25_C_kJ_per_mol": {"ωB97M-V": 41.0, "PBE0-D3(BJ)": 46.9, "r²SCAN-D4": 41.8, "LC-ωPBE-D3(BJ)": 47.7, "ωB97M-V in C-PCM": 42.1}, "energy_without_thermal_terms_by_ωB97M-V_kJ_per_mol": -28.0, "centre": "Si6", "centre's_charge": 1.94, "centre's_neighbours": [{"atoms": "Si6–O5", "group": "OH(Si), which leaves", "length_ang": 2.2, "bond_order": 0.24, "charge": -0.85, "hydrogen_bonds_accepted": 0}, {"atoms": "Si6–O7", "group": "OH", "length_ang": 1.646, "bond_order": 0.74, "charge": -0.91, "hydrogen_bonds_accepted": 0, "angle_from_the_leaving_atom": 84}, {"atoms": "Si6–O8", "group": "OH", "length_ang": 1.634, "bond_order": 0.77, "charge": -0.92, "hydrogen_bonds_accepted": 0, "angle_from_the_leaving_atom": 86}, {"atoms": "Si6–O9", "group": "OH", "length_ang": 1.662, "bond_order": 0.69, "charge": -0.88, "hydrogen_bonds_accepted": 1, "angle_from_the_leaving_atom": 82}, {"atoms": "Si6–F10", "group": "F", "length_ang": 1.656, "bond_order": 0.55, "charge": -0.63, "hydrogen_bonds_accepted": 0, "angle_from_the_leaving_atom": 177}]}, {"point": "the products' complex", "molecules": "SiC₃H₁₀O + SiH₃O₃F + 3 H₂O", "free_energy_at_25_C_kJ_per_mol": {"ωB97M-V": 14.8, "PBE0-D3(BJ)": 11.0, "r²SCAN-D4": 8.9, "LC-ωPBE-D3(BJ)": 19.3, "ωB97M-V in C-PCM": 14.7}, "energy_without_thermal_terms_by_ωB97M-V_kJ_per_mol": -49.7, "centre": "Si6", "centre's_charge": 2.0, "centre's_neighbours": [{"atoms": "Si6–O5", "group": "OH(Si), which leaves", "length_ang": 3.62, "bond_order": 0, "charge": -0.88, "hydrogen_bonds_accepted": 1}, {"atoms": "Si6–O7", "group": "OH", "length_ang": 1.643, "bond_order": 0.72, "charge": -0.89, "hydrogen_bonds_accepted": 1}, {"atoms": "Si6–O8", "group": "OH", "length_ang": 1.61, "bond_order": 0.8, "charge": -0.94, "hydrogen_bonds_accepted": 0}, {"atoms": "Si6–O9", "group": "OH", "length_ang": 1.614, "bond_order": 0.8, "charge": -0.94, "hydrogen_bonds_accepted": 0}, {"atoms": "Si6–F10", "group": "F", "length_ang": 1.611, "bond_order": 0.62, "charge": -0.59, "hydrogen_bonds_accepted": 0}]}], "barrier": {"at_25_C_kJ_per_mol": {"ωB97M-V": 62.7, "PBE0-D3(BJ)": 62.9, "r²SCAN-D4": 53.6, "LC-ωPBE-D3(BJ)": 63.2, "ωB97M-V in C-PCM": 80.7}, "range_over_the_methods_kJ_per_mol": 27.1, "that_range_as_percent_of_ωB97M-V's_barrier": 43, "by_ωB97M-V_it_runs": "from the separate reactants to saddle 1", "its_parts_by_ωB97M-V_kJ_per_mol": {"energy_in_a_vacuum": 24.6, "the_continuum": -27.2, "zero_point_energy": 7.4, "thermal_enthalpy": -4.0, "minus_T_times_entropy": 61.9}, "the_same_rise_by_the_structures'_B3LYP-D4_kJ_per_mol": 72.1}, "rates": [{"celsius": 25, "barrier_by_ωB97M-V_kJ_per_mol": 62.7, "log10_of_the_rate_per_second_with_1_mol_per_L_of_etchant": {"ωB97M-V": 1.8, "PBE0-D3(BJ)": 1.8, "r²SCAN-D4": 3.4, "LC-ωPBE-D3(BJ)": 1.7, "ωB97M-V in C-PCM": -1.3}, "log10_of_the_dilute_rate_constant_from_the_separate_reactants_by_ωB97M-V_L_per_mol_s": 1.8}, {"celsius": 80, "barrier_by_ωB97M-V_kJ_per_mol": 74.4, "log10_of_the_rate_per_second_with_1_mol_per_L_of_etchant": {"ωB97M-V": 1.9, "PBE0-D3(BJ)": 1.8, "r²SCAN-D4": 3.2, "LC-ωPBE-D3(BJ)": 1.8, "ωB97M-V in C-PCM": -0.8}}], "net_reaction": {"about": "That bond's reaction with the neutral reagent, between separate molecules in the continuum with no explicit water, each at 1 mol/L but for water, which is pure. Against eight measured equilibria, ωB97M-V's net reactions are 28 kJ/mol (109%) too favourable for the four in which HF replaces a borate's OH, and 6 (47%) off on average for the rest. Against the NBS tables (Wagman et al., J. Phys. Chem. Ref. Data 11, Suppl. 2, 1982), ωB97M-V in SMD hydrates a lone HF 14 kJ/mol (43%) too weakly, and a water 4 kJ/mol (16%) too strongly, which by itself makes the side with HF too high.", "smiles": "C[Si](C)(C)O[Si](O)(O)O + F >> C[Si](C)(C)O + O[Si](O)(O)F", "free_energy_at_25_C_kJ_per_mol": {"ωB97M-V": -28.4, "PBE0-D3(BJ)": -26.6, "r²SCAN-D4": -31.7, "LC-ωPBE-D3(BJ)": -24.6, "CCSD(T)": -28.3, "ωB97M-V in C-PCM": -26.0}, "energy_without_thermal_terms_by_ωB97M-V_kJ_per_mol": -16.1}, "other_saddles_or_held_points": {"about": "These are the structures' own B3LYP-D4 energies, with no thermal terms, above the reactants' complex. None is on the paths above.", "list": [{"between": ["intermediate 1", "an adduct"], "is_a_saddle": true, "energy_kJ_per_mol": 43.8, "changing_bonds_ang": ["O–H 1.17", "O–H 1.25"]}, {"between": ["the reactants' complex", "intermediate 2"], "is_a_saddle": true, "energy_kJ_per_mol": 70.5, "changing_bonds_ang": ["Si–F 2.28", "O–H 1.39", "O–H 1.02", "O–H 1.09"]}, {"between": ["the reactants' complex", "an adduct"], "is_a_saddle": true, "energy_kJ_per_mol": 72.1, "changing_bonds_ang": ["Si–F 2.32", "O–H 1.49", "O–H 1.44", "O–H 1.06", "O–H 1.04"]}]}, "starts_in_the_search": 9564, "series": ["Si(OH)₃ bound to another Si through O, in which what changes is the group that leaves", "Si(OH)₃–OSi(CH₃)₃ with each etchant"], "structures_ang": {"the separate cluster": ["C 0.528 1.488 2.069", "Si 0.647 0.422 0.548", "C 1.447 1.340 -0.864", "C 1.530 -1.180 0.903", "O -0.928 0.057 0.106", "Si -1.859 -0.747 -0.932", "O -2.754 -1.910 -0.203", "O -0.844 -1.360 -2.069", "O -3.027 0.198 -1.583", "H 0.018 0.955 2.888", "H -0.031 2.415 1.860", "H 1.535 1.771 2.421", "H 0.890 2.262 -1.099", "H 1.481 0.718 -1.773", "H 2.481 1.623 -0.605", "H 1.024 -1.739 1.708", "H 1.561 -1.822 0.007", "H 2.569 -0.990 1.221", "H -2.290 -2.606 0.285", "H -1.220 -1.874 -2.798", "H -2.757 0.979 -2.088"], "the reactants' complex": ["C 0.482 -2.911 -1.122", "Si -0.326 -1.751 0.086", "C -0.458 -2.496 1.788", "C -1.981 -1.163 -0.530", "O 0.683 -0.395 0.175", "Si 1.332 0.609 1.276", "O 2.192 -0.190 2.417", "O 0.036 1.401 1.926", "O 2.411 1.616 0.615", "F 1.669 3.822 -0.546", "O 0.890 0.648 -2.464", "O -0.159 2.982 -1.756", "O -1.869 2.451 0.193", "H 0.592 -2.438 -2.112", "H -0.125 -3.823 -1.247", "H 1.483 -3.211 -0.771", "H -0.872 -1.774 2.510", "H 0.525 -2.833 2.157", "H -1.128 -3.372 1.765", "H -2.470 -0.512 0.213", "H -1.874 -0.597 -1.470", "H -2.646 -2.021 -0.721", "H 1.779 -0.927 2.892", "H 0.191 2.021 2.656", "H 2.130 2.465 0.179", "H -1.271 2.035 0.856", "H 0.887 0.214 -1.584", "H 0.346 0.078 -3.029", "H 0.168 2.098 -2.100", "H 0.764 3.440 -1.153", "H -2.518 1.765 -0.029", "H -0.861 2.769 -1.069"], "saddle 1": ["C -2.542 -0.769 0.254", "Si -0.754 -1.294 0.401", "C -0.179 -2.029 -1.217", "C -0.555 -2.520 1.796", "O 0.101 0.081 0.742", "Si 1.574 0.685 1.140", "O 2.035 0.836 2.743", "O 2.421 -0.787 0.896", "O 2.457 1.504 -0.052", "F 0.689 2.339 1.383", "O 1.571 0.858 -2.540", "O -0.895 1.666 -2.294", "O -1.281 2.729 -0.156", "H -2.891 -0.288 1.183", "H -3.193 -1.637 0.054", "H -2.674 -0.051 -0.572", "H 0.894 -2.277 -1.188", "H -0.347 -1.325 -2.048", "H -0.738 -2.953 -1.440", "H 0.492 -2.850 1.892", "H -0.861 -2.074 2.757", "H -1.180 -3.412 1.623", "H 1.708 1.645 3.161", "H 3.369 -0.729 1.073", "H 2.269 2.455 -0.073", "H -0.508 2.553 0.476", "H 1.595 -0.107 -2.641", "H 1.975 1.035 -1.652", "H -1.470 0.886 -2.365", "H 0.060 1.327 -2.388", "H -2.064 2.319 0.249", "H -1.078 2.185 -1.195"], "intermediate 1": ["C -0.076 -1.601 2.270", "Si 0.467 -1.614 0.480", "C -0.477 -2.946 -0.427", "C 2.311 -1.905 0.413", "O 0.088 -0.099 -0.130", "Si 0.188 0.635 -1.713", "O 0.965 -0.698 -2.356", "O 1.088 1.923 -1.085", "O -1.500 0.759 -1.788", "F 0.262 1.421 -3.296", "O 0.718 3.301 1.199", "O -3.073 1.798 0.149", "O -0.987 1.423 1.584", "H 0.449 -0.826 2.851", "H 0.150 -2.578 2.729", "H -1.160 -1.426 2.367", "H -1.559 -2.731 -0.417", "H -0.324 -3.920 0.070", "H -0.154 -3.041 -1.474", "H 2.682 -1.975 -0.620", "H 2.563 -2.844 0.935", "H 2.850 -1.085 0.918", "H 1.171 -0.602 -3.296", "H 1.317 2.570 -1.769", "H -1.796 1.145 -2.626", "H -0.541 0.762 0.905", "H 0.973 2.835 0.358", "H 1.494 3.246 1.778", "H -2.572 1.436 -0.629", "H -3.279 2.719 -0.079", "H -1.868 1.679 1.131", "H -0.370 2.238 1.566"], "saddle 2": ["C -1.729 1.944 1.112", "Si -0.268 1.706 -0.021", "C -0.817 1.934 -1.790", "C 1.130 2.881 0.349", "O 0.290 0.099 0.081", "Si 0.570 -0.951 1.511", "O 0.823 0.400 2.451", "O -0.976 -1.597 1.313", "O 1.871 -1.669 0.721", "F 0.822 -1.992 2.885", "O 2.353 -2.427 -1.850", "O -1.968 -2.491 -1.066", "O 0.074 -1.101 -2.011", "H -2.517 1.207 0.889", "H -1.455 1.849 2.172", "H -2.153 2.950 0.954", "H -1.195 2.963 -1.916", "H -1.629 1.240 -2.059", "H 0.011 1.789 -2.501", "H 2.001 2.658 -0.289", "H 0.811 3.915 0.133", "H 1.449 2.831 1.400", "H 0.974 0.200 3.385", "H -1.188 -2.263 1.983", "H 2.299 -2.343 1.269", "H 0.880 -1.688 -2.098", "H 2.275 -2.206 -0.888", "H 2.306 -3.394 -1.896", "H -1.711 -2.164 -0.167", "H -2.831 -2.090 -1.251", "H -0.713 -1.693 -1.828", "H 0.209 -0.498 -0.975"], "intermediate 2": ["C -2.102 -0.528 -1.017", "Si -1.280 0.785 0.014", "C -1.750 2.485 -0.575", "C -1.621 0.532 1.822", "O 0.409 0.567 -0.264", "Si 1.915 1.004 0.735", "O 1.102 2.369 1.224", "O 2.758 0.984 -0.701", "O 1.694 -0.432 1.573", "F 3.311 1.396 1.653", "O 0.305 -2.717 1.047", "O 0.951 -0.736 -2.386", "O 0.559 -3.275 -1.602", "H -3.196 -0.455 -0.893", "H -1.789 -1.536 -0.704", "H -1.875 -0.409 -2.088", "H -2.845 2.609 -0.518", "H -1.447 2.630 -1.625", "H -1.282 3.272 0.034", "H -1.101 1.271 2.447", "H -2.705 0.637 1.996", "H -1.322 -0.477 2.147", "H 1.586 2.900 1.872", "H 3.707 1.142 -0.595", "H 0.772 -1.863 1.222", "H 2.367 -0.597 2.249", "H -0.621 -2.549 1.277", "H 0.423 -3.112 -0.632", "H 0.635 0.037 -1.122", "H 0.824 -1.700 -2.163", "H -0.288 -3.617 -1.924", "H 1.906 -0.618 -2.502"], "saddle 3": ["C -1.522 1.519 -2.086", "Si -1.266 0.058 -0.957", "C -1.852 -1.528 -1.732", "C -2.071 0.362 0.693", "O 0.420 -0.097 -0.768", "Si 1.716 -1.795 -0.241", "O 1.487 -2.235 -1.810", "O 2.853 -0.681 0.132", "O 0.509 -2.057 0.870", "F 2.632 -3.121 0.139", "O 1.971 1.912 -0.047", "O 0.446 -0.259 3.019", "O 0.901 2.354 2.357", "H -1.043 1.354 -3.065", "H -1.099 2.437 -1.646", "H -2.598 1.690 -2.255", "H -1.370 -1.701 -2.708", "H -2.941 -1.475 -1.897", "H -1.648 -2.395 -1.085", "H -1.640 1.248 1.186", "H -3.150 0.545 0.551", "H -1.954 -0.499 1.367", "H 1.012 -1.595 -2.358", "H 0.579 -2.910 1.327", "H 0.425 -0.860 2.240", "H 0.904 0.758 -0.609", "H 2.201 2.702 -0.557", "H 1.620 2.208 0.838", "H -0.440 -0.328 3.405", "H 0.732 1.412 2.617", "H 1.512 2.696 3.027", "H 2.673 0.280 0.054"], "the products' complex": ["C 1.392 -1.244 1.700", "Si -0.294 -0.508 2.017", "C -1.610 -1.823 2.089", "C -0.268 0.530 3.568", "O -0.735 0.471 0.719", "Si -0.929 -0.977 -2.593", "O -0.711 0.249 -3.664", "O -1.901 -0.440 -1.427", "O 0.459 -1.648 -2.116", "F -1.732 -2.148 -3.353", "O 2.446 -0.042 -1.448", "O 1.013 2.100 -0.528", "O -0.432 2.846 -2.685", "H 1.696 -1.882 2.546", "H 1.389 -1.862 0.788", "H 2.154 -0.456 1.580", "H -2.610 -1.378 2.223", "H -1.622 -2.421 1.163", "H -1.427 -2.507 2.934", "H 0.001 -0.084 4.443", "H 0.472 1.343 3.484", "H -1.255 0.984 3.759", "H -0.073 1.118 0.364", "H -1.487 -0.096 -0.576", "H 1.226 -1.057 -1.848", "H -0.117 0.115 -4.420", "H 2.005 0.767 -1.088", "H 2.923 -0.421 -0.694", "H 1.439 2.859 -0.101", "H 0.494 2.464 -1.295", "H -0.595 1.963 -3.085", "H -1.311 3.184 -2.456"]}, "run_times": ["search by a learned potential (OrbMol-v2) plus a model of solvation (32 atoms): 896 s on 32 vCPUs (AMD EPYC).", "convergence of saddles, with the descents to their ends, by B3LYP-D4 in C-PCM water, in PySCF, 6 runs (32 atoms): 648 to 839 s each on 16 vCPUs (AMD EPYC, Intel Xeon).", "relaxation of the lowest candidates by B3LYP-D4 in C-PCM water, in PySCF, 4 runs (32 atoms): 527 to 824 s each on 16 vCPUs (AMD EPYC, Intel Xeon).", "vibrations by B3LYP-D4 in C-PCM water, in PySCF, 7 runs (32 atoms): 684 to 957 s each on 32 vCPUs (AMD EPYC, Intel Xeon).", "def2-TZVPD single points in PySCF, in four functionals in SMD water, and in ωB97M-V also in C-PCM and a vacuum, 9 runs (32 atoms): 620 to 836 s each on 8 vCPUs (AMD EPYC, Intel Xeon).", "search by a learned potential (OrbMol-v2) plus a model of solvation, 3 runs (11 to 21 atoms): 20 to 305 s each on 16 vCPUs (AMD EPYC, Intel Xeon).", "relaxation of the lowest candidates by B3LYP-D4 in C-PCM water, in PySCF (21 atoms): 327 s on 8 vCPUs (AMD EPYC).", "vibrations by B3LYP-D4 in C-PCM water, in PySCF (21 atoms): 338 s on 16 vCPUs (AMD EPYC).", "relaxation of the lowest candidates by B3LYP-D4 in C-PCM water, in PySCF, 4 runs (2 to 15 atoms): 12 to 117 s each on 4 vCPUs (AMD EPYC).", "vibrations by B3LYP-D4 in C-PCM water, in PySCF, 4 runs (2 to 15 atoms): 7 to 264 s each on 4 vCPUs (AMD EPYC).", "search by a learned potential (OrbMol-v2) plus a model of solvation, 2 runs (2 to 8 atoms): 11 to 142 s each on 4 vCPUs (AMD EPYC).", "def2-TZVPD single points in PySCF, in four functionals in SMD water, and in ωB97M-V also in C-PCM and a vacuum, 5 runs (2 to 21 atoms): 11 to 441 s each on 4 vCPUs (AMD EPYC)."]}